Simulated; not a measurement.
{"formula": "Ag2BiAsS4", "space_group": "Imma", "property": "relaxed structure and formation energy", "method": {"name": "r²SCAN", "program": "dft", "known_error": "On compounds other than oxides and halides in our tests, it missed measured formation enthalpies by 0.06 eV per atom and volumes by 1.6% on average. Its competing phases and elements may have used any of our builds. Put on one zero, their energies agreed within 0.13 meV per atom in nine of ten, but about one magnetic run in fifty ended in another state."}, "notes": ["A learned potential took the relaxation's first steps, and DFT finished it. No distortion of lower symmetry was looked for, except any that an order of spins or orbitals brings, so the crystal may be unstable against one.", "The values with spin–orbit coupling rest on a further run, with no atom moved. All the others leave it out. In our tests on four compounds of Pb, formation energies lay 0.12 eV per atom below measured enthalpies on average without the coupling, and 0.03 below with it.", "The hull is built from a list of measured and predicted phases of these elements, in the same method. Most of those were relaxed by a learned potential and then loosely by DFT, which in a few left the potential's cell as it was.", "In our tests the cohesive energies of 22 transition metals missed by 0.4 eV per atom on average, and a compound carries its elements' errors in proportion.", "Without spin–orbit coupling, which lowers free atoms of Tl, Pb, Bi and Po, the cohesive energy is too high.", "A label such as Ag1 counts that element's sites, in the structure's order.", "Our list of phases has no other structure of this formula, so none was compared.", "r²SCAN puts Cu's and Ag's filled d levels too high, so such a compound's gap is typically 0.6 to 1.1 eV too narrow, and can close."], "caution": "Some of these results are doubtful; see the notes after them.", "structure": {"cell": {"a": 7.645, "b": 7.909, "c": 10.963}, "sites": [["Ag", "4a", 0, 0, 0], ["Ag", "4c", 0.25, 0.25, 0.25], ["Bi", "4b", 0, 0, 0.5], ["As", "4d", 0.25, 0.25, 0.75], ["S", "8h", 0, 0.0174, 0.7546], ["S", "8i", 0.2416, 0.25, 0.9922]], "relaxed_in": "r²SCAN", "before_relaxation": {"source": "a calculated one from the Alexandria database", "space_group": "Imma", "cell": {"a": 7.682, "b": 7.964, "c": 10.999}, "sites": [["Ag", "4a", 0, 0, 0], ["Ag", "4c", 0.25, 0.25, 0.25], ["Bi", "4b", 0, 0, 0.5], ["As", "4d", 0.25, 0.25, 0.75], ["S", "8h", 0, 0.0188, 0.755], ["S", "8i", 0.2415, 0.25, 0.9923]]}}, "values": {"formation_energy_eV_per_atom": -0.161, "energy_above_hull_meV_per_atom": 91, "cohesive_energy_eV_per_atom": 3.0, "band_gap_eV": 0.2, "gap_is_direct": false, "least_direct_gap_eV": 1.15, "density_g_per_cm3": 6.29, "volume_Å3_per_atom": 20.71, "magnetic_order": "none", "formation_energy_with_spin_orbit_eV_per_atom": -0.12, "band_gap_with_spin_orbit_eV": 0.18, "least_direct_gap_with_spin_orbit_eV": 1.06, "dimensions_of_bonding": 3, "is_polar": false, "nearest_neighbours_Å": {"As–S": 2.65, "Ag–S": 2.69, "Bi–S": 2.79}, "neighbours": {"Ag1": "6 S (2 at 2.69 and 4 at 2.71 Å) [AgS₆ octahedron, angles 86 to 94°]", "Ag2": "6 S (2 at 2.83 and 4 at 2.85 Å) [AgS₆ octahedron, angles 84 to 96°]", "Bi": "6 S (2 at 2.79 and 4 at 2.80 Å) [BiS₆ octahedron, angles 86 to 94°]", "As": "6 S (4 at 2.65 and 2 at 2.66 Å) [AsS₆ octahedron]", "S1": "2 As at 2.65 Å, 3 Ag (1 at 2.69 and 2 at 2.85 Å) and 1 Bi at 2.79 Å", "S2": "1 As at 2.66 Å, 3 Ag (2 at 2.71 and 1 at 2.83 Å) and 2 Bi at 2.80 Å"}, "shortest_distances_of_other_pairs_Å": {"Ag–Ag": 3.82, "Ag–Bi": 3.82, "Bi–Bi": 3.95}, "lowest_mixture_of_other_formulas": [{"formula": "Ag3AsS3", "space_group": "C2/c", "share_of_atoms": 0.438, "formation_energy_eV_per_atom": -0.17, "structure_is_from": "the Materials Project"}, {"formula": "Bi2S3", "space_group": "Pnma", "share_of_atoms": 0.312, "formation_energy_eV_per_atom": -0.427, "structure_is_from": "the Materials Project"}, {"formula": "AgAsS2", "space_group": "R-3", "share_of_atoms": 0.25, "formation_energy_eV_per_atom": -0.177, "structure_is_from": "the Materials Project"}], "energy_above_that_mixture_meV_per_atom": 91}, "notes_on_the_results": {"notes": ["With a gap as narrow as this crystal's, r²SCAN can put the wrong valley lowest, as it does in Ge.", "Through its 6 S, Ag1 shares edges with 6 Ag, 2 Bi and 4 As, and corners with 6 Bi. Through its 6 S, Ag2 shares edges with 6 Ag, 4 Bi and 2 As, and corners with 6 As. Through its 6 S, Bi shares edges with 6 Ag, 2 Bi and 4 As, and corners with 6 Ag. Through its 6 S, As shares edges with 6 Ag, 4 Bi and 2 As, and corners with 6 Ag.", "The formation energy is relative to fcc Ag, rhombohedral Bi, black As (not its usual form) and orthorhombic S₈.", "No moments survive from a start with parallel spins.", "The band gap is indirect, from the zone-boundary point k = (0, 0, 1) to the zone-boundary point k = (0.5, 0, 0.5). The least direct gap lies at a point near k = (0, 0.65, 0). Here k is in the reciprocal axes of the conventional cell."]}, "run_times": {"relaxation_and_ground_state": ["The learned potential PET-MAD, first guess at the structure, which DFT may not use (16 atoms): 13 s on 4 vCPUs (AMD EPYC).", "r²SCAN single point, 6 runs (16 atoms): from 10 s (48 k-points, light settings) to 22 s (5×5×5 k-mesh) on 4 vCPUs (AMD EPYC), summing to 95 s.", "r²SCAN relaxation (16 atoms, 4×4×4 k-mesh, 5 steps): 12 s on 16 vCPUs (AMD EPYC).", "r²SCAN single point with band energies, 2 runs (16 atoms, 4×4×4 k-mesh): 13 s (bands at 59 k-points) and 14 s (bands at 94 k-points) on 16 vCPUs (AMD EPYC).", "r²SCAN single point with band energies (16 atoms, 4×4×4 k-mesh, bands at 21 k-points): 20 s on 4 vCPUs (AMD EPYC).", "r²SCAN+SOC single point with band energies (16 atoms, 48 k-points, bands at 10 k-points): 17 s on 16 vCPUs (AMD EPYC).", "Together these used 23 vCPU-minutes."]}}